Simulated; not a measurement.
{"formula": "V2O5", "space_group": "Fdd2", "property": "surface energy and band edges", "of": {"face": "(1 3 1)", "terminations": ["VO, with 2 O at 0.14 Å beneath it as cut", "O, with V at 0.59 Å beneath it as cut"]}, "method": {"name": "r²SCAN on a slab", "program": "dft"}, "notes": ["The cut breaks 2.8 V–O (1.76 to 1.77 Å) bonds per nm², for the two new faces together.", "The slab's two sides differ, so its energy and stress are their means, and any pair of numbers is in the order of the terminations.", "The slab is bare and stoichiometric. A learned potential (PET-OMat) chose its cut and starting positions, from which r²SCAN relaxed it, with its middle held.", "The remaining notes are on the crystal's structure and ground state.", "In our tests on thirteen oxides of pentavalent V, the gap in r²SCAN was from 13% narrower than the measured one to 30% wider, and more often wider."], "caution": "Some of these results are doubtful; see the notes after them.", "structure": {"cell": {"a": 10.146, "b": 19.975, "c": 5.525}, "sites": [["V", "16b", 0.0423, 0.0802, 0], ["O", "8a", 0, 0, 0.1127], ["O", "16b", 0.1018, 0.372, 0.4539], ["O", "16b", 0.1345, 0.3213, 0.0006]], "relaxed_in": "r²SCAN", "starting_structure": "a calculated one from the Alexandria database", "slab": {"atoms": 70, "thickness_A": 19.6, "surface_cell": {"a": 5.78, "b": 12.49, "gamma": 98.3}}}, "values": {"mean_surface_energy_J_per_m2": null, "ionisation_energy_eV": null, "electron_affinity_eV": null}, "ground_state": {"method": "r²SCAN", "program": "dft", "energy_above_hull_meV_per_atom": 52, "magnetic_order": "none"}, "notes_on_the_results": {"notes": ["More than 3.5 Å below the face, neighbouring atoms move 0.5 Å against each other as the slab relaxes, so it may no longer be a piece of this crystal. So its figures are unreliable, and none is given as a value.", "The remaining notes are on the crystal's structure and ground state.", "The crystal lies 52 meV per atom above another structure of this formula, one from our own calculations in space group P4/n.", "Another structure of this formula, a measured one (COD 2020756) in space group Pmmn, lies 40 meV per atom below the crystal."], "on_the_method": {"known_error": "None applies, since it gives no value."}}, "run_times": {"this_property": ["The learned potential PET-OMat, first guess at the structure, which DFT may not use (14 atoms): 15 s on 4 vCPUs (Intel Xeon).", "The learned potential PET-OMat, screening and relaxations of candidate slabs, 4 runs (at most 128 atoms): from 4.6 min (1 face) to 11 min (13 faces) on 16 vCPUs, summing to 27 min.", "r²SCAN relaxation in a fixed cell, 5 runs (cell with vacuum): from 35 s (42 atoms, 6 k-points, 16 steps) to 2.8 min (42 atoms, 6 k-points, 21 steps) on 16 vCPUs, summing to 8.7 min.", "r²SCAN single point, 14 runs: from 8 s (42 atoms, 6 k-points, cell with vacuum) to 7.4 min (70 atoms, 60 k-points, cell with vacuum) on 16 vCPUs, summing to 25 min.", "r²SCAN single point, 5 runs (14 atoms): from 15 s (40 k-points) to 38 s (135 k-points) on 4 vCPUs (Intel Xeon), summing to 1.9 min.", "r²SCAN single point with band energies, 2 runs (70 atoms, cell with vacuum): 36 s (8 k-points, bands at 18 k-points) and 91 s (15 k-points, bands at 22 k-points) on 16 vCPUs (AMD EPYC).", "r²SCAN single point with band energies, 2 runs (14 atoms, bands at 1 k-point): 5 s (24 k-points) and 10 s (45 k-points) on 4 vCPUs.", "HSE06 single point with band energies (14 atoms, 24 k-points, bands at 2 k-points): 21 s on 16 vCPUs (AMD EPYC).", "HSE06 single point (42 atoms, 6 k-points, cell with vacuum): 92 s on 16 vCPUs (Intel Xeon).", "Together these used 17 vCPU-hours.", "These runs were for 5 cuts of its faces together."]}}